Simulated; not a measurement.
{"material": "amorphous Hf₄₈Al₄₀La₁₂ oxide", "family": "amorphous high-κ oxides", "design": {"base": "Hf", "second": "Al", "second_percent": 40, "third": "La", "third_percent": 12, "fourth": null, "fourth_percent": 0, "nitrogen": 0}, "nominal_atomic_percent": {"Al": 14.6, "Hf": 17.52, "La": 4.38, "O": 63.5}, "method": "The learned potential PET-MAD-S 1.6 cooled 6 melts of about 99 atoms (starting temperature 3900 to 4400 K) at 87 to 96 K/ps, with its pressure corrected to DFT's, to 45% of their starting temperature, and then to 300 K in a few ps. r²SCAN+rVV10 then relaxed each glass's atoms and volume at 0 K. Springs kept the hot anions from pairing. So fast a quench leaves more disorder than a real glass has, and the composition may really crystallise or unmix. VASP then calculated the cells in r²SCAN+rVV10 at one k-point, without spin. A cell counts as relaxed if no force is over 0.15 eV/Å. A learned potential proposes how the ions follow a strain or a field, and directions in which it slides are pinned. That can leave one cell's modulus a fifth too high. The moduli are Voigt's averages, an upper bound. Neighbours are counted within 1.32 times the cation's usual distance to its three nearest anions, and their means are over the cations. The mean bond length averages each kind of bond's median. The formation energy is from the elements' crystals and molecules, whose runs had their own cutoff and k-meshes, with no correction. The electrons' responses are plain r²SCAN's. The spectrum is of independent electrons on a finer mesh, with the empty bands raised by HSE06's shift. Tauc's line is fitted where α is 30,000 to 200,000 per cm, and no gap is given where it ends well below the cells' lowest transitions. The index is at 633 nm, from ε∞ in a finite field, with that spectrum's dispersion.", "check_against_measurements": {"summary": "Against measurements on dense films and bulk glasses of oxides and oxynitrides, this method's mean error, and its root-mean-square error in a change, were: density 1% low and 5% (45 cases); Young's modulus 18% low and 21% (29 cases); index 1% high and 3% (34 cases); dielectric constant κ 3% low and 37% (76 cases); Tauc gap 13% low and 23% (31 cases, and 1 with no value). Over amorphous materials of all sorts, they were 1% high and 2% for 50 bond lengths, and 1% high and 13% for 53 coordination numbers. No formation energy or thermal conductivity was compared.", "properties": {"density": {"bar": "met", "least_change_taken_as_resolved": "12%"}, "Young's modulus": {"bar": "missed, with an error in a change of 21% (23% among films), against a bar of 11% and 64% for predicting no change", "least_change_taken_as_resolved": "26%"}, "refractive index": {"bar": "missed, with an error in a change of 4.1% among films, against a bar of 3.5% and 19% for predicting no change", "least_change_taken_as_resolved": "7%"}, "dielectric constant κ": {"bar": "missed, with an error in a change of 37% (45% among films), against a bar of 15% and 90% for predicting no change", "least_change_taken_as_resolved": "57%"}, "Tauc gap": {"bar": "missed, with an error in a change of 23%, against a bar of 9% and 39% for predicting no change", "least_change_taken_as_resolved": "26%"}, "mean bond length": {"bar": "missed, with an error in a change of 2.7% among films, against a bar of 2% and 22% for predicting no change", "least_change_taken_as_resolved": "4%"}, "mean coordination number": {"bar": "missed, with an error in a change of 13% (15% among films), against a bar of 10% and 69% for predicting no change", "least_change_taken_as_resolved": "17%"}}}, "density_g_per_cm3": {"mean": 6.893, "standard_error": 0.053, "cells": 6}, "youngs_modulus_gpa": {"mean": 136.55, "standard_error": 4.229, "cells": 6}, "refractive_index": {"mean": 1.933, "standard_error": 0.005, "cells": 4}, "static_dielectric_constant": {"mean": 16.094, "standard_error": 0.619, "cells": 4}, "tauc_gap_ev": {"mean": 5.756, "standard_error": 0.019, "cells": 4}, "mean_coordination": {"mean": 5.676, "standard_error": 0.048, "cells": 6}, "mean_bond_length_angstrom": {"mean": 2.068, "standard_error": 0.005, "cells": 6}, "formation_energy_ev_per_atom": {"mean": -3.552, "standard_error": 0.004, "cells": 6}, "reuss_lower_bound_on_youngs_modulus_gpa": 124.389, "neighbours": {"Al": {"O": {"number": 4.419, "median_distance_angstrom": 1.794}}, "Hf": {"O": {"number": 6.308, "median_distance_angstrom": 2.1}}, "La": {"O": {"number": 7.308, "median_distance_angstrom": 2.507}}, "O": {"Al": {"number": 1.011, "median_distance_angstrom": 1.794}, "Hf": {"number": 1.745, "median_distance_angstrom": 2.1}, "La": {"number": 0.505, "median_distance_angstrom": 2.507}}}, "spectrum": {"note": "Near and below the gap it includes the defect states that so fast a quench leaves.", "photon_energy_ev": [4.8, 5.3, 5.8, 6.3, 6.8, 7.3, 7.8, 8.3, 8.8], "epsilon_2": [0.0, 0.0, 0.039, 0.353, 1.195, 2.455, 3.483, 4.042, 4.172]}, "notes_on_the_results": {"remarks": ["HSE06's highest filled and lowest empty levels at Γ, which may be a defect's, lie 5.60, 5.36, 5.38, 5.63 eV apart in the cells. It puts the six levels on each side of the gap 1.17 eV further apart, on average, than r²SCAN does.", "Tauc's line is fitted to the cells' mean r²SCAN spectrum of independent electrons, raised by that much, where α is 30,000 to 200,000 cm⁻¹. α first reaches 10,000 cm⁻¹ at 5.95 eV and 100,000 cm⁻¹ at 6.60 eV.", "The cells' own indices are 1.930, 1.926, 1.948, 1.930, and those cells' mean density is 6.855 g/cm³."]}, "run_times": ["melt and quench on the learned potential PET-MAD-S 1.6 (with VASP's single points, to correct its pressure), 6 runs (96 to 101 atoms): 5,399 to 7,062 s each on 4 vCPUs (AMD EPYC).", "r²SCAN+rVV10 relaxation in VASP, 6 runs (96 to 101 atoms): 299 to 5,602 s each on 16 vCPUs (AMD EPYC, Intel Xeon).", "r²SCAN response to a field in VASP, 4 runs (96 to 101 atoms): 943 to 2,367 s each on 16 vCPUs (AMD EPYC, Intel Xeon).", "r²SCAN+rVV10 force constants in VASP, 4 runs (96 to 101 atoms): 658 to 1,831 s each on 16 vCPUs (AMD EPYC).", "r²SCAN+rVV10 elastic constants in VASP, 6 runs (96 to 101 atoms): 1,105 to 2,067 s each on 16 vCPUs (AMD EPYC, Intel Xeon).", "HSE06 levels in VASP, 4 runs (96 to 101 atoms): 240 to 311 s each on 16 vCPUs (AMD EPYC).", "r²SCAN optical spectrum in VASP, 4 runs (96 to 101 atoms): 717 to 922 s each on 16 vCPUs (AMD EPYC, Intel Xeon)."]}